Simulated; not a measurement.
{"formula": "La2B4O9", "space_group": "P-1", "property": "refractive index and optical absorption", "method": {"name": "r²SCAN by independent particles, moved to HSE06's gap, without excitons, local fields, phonons or spin–orbit coupling", "program": "dft", "known_error": "In our tests on 54 crystals with direct gaps over 1.2 eV, it missed the refractive index measured below the gap by 3% on average, while Abbe numbers were about a quarter too high, and absorption near the edge was often only half the measured."}, "notes": ["r²SCAN misplaces the f levels of La, so the transitions from or to them are unreliable.", "The onsets share the error of HSE06's gap. In our tests on 19 crystals other than halides to which it gave over 6 eV, HSE06 missed the measured gap, mostly an edge of absorption, by 0.65 eV on average, and was usually too narrow.", "Coordinates of k are in the reciprocal axes of the conventional cell.", "The remaining notes are on the crystal's structure and ground state.", "The gap in r²SCAN is typically 20 to 30% too narrow, by our tests."], "structure": {"cell": {"a": 6.348, "b": 6.722, "c": 7.707, "alpha": 101.7, "beta": 96.57, "gamma": 102.61}, "sites": [["La", "2i", 0.0414, 0.0936, 0.2811], ["La", "2i", 0.3853, 0.679, 0.3565], ["B", "2i", 0.1291, 0.3574, 0.6579], ["B", "2i", 0.1632, 0.6689, 0.9239], ["B", "2i", 0.2233, 0.3352, 0.9804], ["B", "2i", 0.4928, 0.1568, 0.1824], ["O", "2i", 0.008, 0.7734, 0.0132], ["O", "2i", 0.0485, 0.5327, 0.7508], ["O", "2i", 0.0676, 0.8102, 0.4337], ["O", "2i", 0.257, 0.2675, 0.7957], ["O", "2i", 0.2688, 0.5605, 0.0341], ["O", "2i", 0.2764, 0.4061, 0.5319], ["O", "2i", 0.3181, 0.8494, 0.8849], ["O", "2i", 0.353, 0.2763, 0.1308], ["O", "2i", 0.4389, 0.0586, 0.3161]], "relaxed_in": "r²SCAN", "starting_structure": "a calculated one from the Materials Project"}, "values": {"refractive_index_at_long_wavelengths": 1.8, "electronic_permittivity": 3.23, "refractive_index_at_589_nm": 1.81, "refractive_index_at_589_nm_by_polarisation": {"at 47° from b": 1.79, "at 27° from a": 1.82, "at 38° from c": 1.83}, "birefringence_at_long_wavelengths": 0.038, "birefringence_at_589_nm": 0.039, "abbe_number": 70, "onset_of_direct_absorption_at_1_per_μm_eV": 6.98, "onset_above_band_gap_eV": 0.09, "onset_of_direct_absorption_at_10_per_μm_eV": 7.35, "direct_absorption_at_589_nm_per_μm": 0, "efficiency_of_an_ideal_solar_cell_0.5_μm_thick_by_direct_absorption_percent": 0.0}, "ground_state": {"method": "r²SCAN", "program": "dft", "energy_above_hull_meV_per_atom": 5, "magnetic_order": "none"}, "notes_on_the_results": {"notes": ["Every transition is moved up by 1.61 eV, which makes the least direct gap 6.91 eV, as in HSE06. The band gap in HSE06 is 6.89 eV, and without phonons nothing is absorbed between the two.", "The transition across r²SCAN's least direct gap, at the zone-boundary point k = (0, 0.5, −0.5), is forbidden or nearly so: its Kane energy 2|p|²/m is under 0.01 eV. The first transition at that point whose mean Kane energy is 1 eV or more lies 2.28 eV higher.", "Some polarisation reaches 1 per μm at 6.95 eV, and at 7.11 eV all of them do, a spread of 0.16 eV. The first polarisation lies at 29° from a and the last at 35° from a, 58° apart.", "Up to 14 eV, the mean ε₂, smoothed, has a peak of 4.6 at 10.7 eV."]}, "run_times": {"this_property": ["HSE06 single point with band energies (30 atoms, 18 k-points, bands at 9 k-points): 30 s on 16 vCPUs (AMD EPYC).", "r²SCAN single point with independent-particle optics, 2 runs (30 atoms, 64 k-points): 18 s (1 k-point for the optics, 98 empty bands) and 6.9 min (123 empty bands) on 16 vCPUs (AMD EPYC).", "Together these used 2.0 vCPU-hours."]}}